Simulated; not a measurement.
{"formula": "CaPd3", "space_group": "Pm-3m", "property": "optical response and colour of a metal", "method": {"name": "r²SCAN", "program": "dft", "known_error": "In our tests on 21 metals, its reflectance near 633 nm missed the measured one by 4 percentage points in the median, but by 19 to 28 in copper, TiN and AuAl₂, and in an earlier test by 38 in VN."}, "notes": ["The spectrum is that of independent particles, without local fields or spin–orbit coupling. The free electrons' damping isn't calculated, but taken as 0.1 eV. The transitions between bands are smeared by 0.1 eV, and their lifetimes, which would smooth peaks and dips, are left out.", "A reflectance is a flat surface's at normal incidence, and the colour is that of its mirror reflection in daylight. They and ε are means over polarisations. The film is free-standing and has that mean ε, and the sunlight is AM1.5G. The sphere is far smaller than the wavelength, and a value for a range is a mean over photon energy. The dip is the lowest clear local minimum from 390 to 750 nm, and its place is only rough.", "The lowest plasmon is taken as the first energy at which ε₁ rises through zero with an ε₂ under 2, or under 5 if that zero is sharp. The strongest peak of energy loss can lie far higher. Over 8 eV ε₁ often grazes zero, so the plasmon can be many eV wide, and another zero could have counted. Its energy hasn't been tested against measurement."], "values": {"unscreened_plasma_energy_of_free_electrons_eV": 4.56, "lowest_plasmon_eV": 8.83, "interband_onset_eV": null, "reflectance_percent": {"450 nm": 44, "550 nm": 52, "633 nm": 49, "650 nm": 52}, "permittivity_at_633_nm": {"ε1": -0.86, "ε2": 14}, "dip_in_reflectance": {"wavelength_nm": 610, "reflectance_percent": 47}, "interband_ε2": {"0.5 eV": 15, "0.75 eV": 8.1, "1 eV": 14, "1.25 eV": 26, "1.5 eV": 29, "2 eV": 14, "3 eV": 12, "5 eV": 5.8}, "plasmonic_quality_−ε1/ε2_at_633_nm": 0.06, "colour_CIELAB": {"L*": 76, "a*": -4, "b*": 5, "C*": 6}, "sunlight_absorbed_by_an_opaque_piece_percent": 46, "daylight_through_a_10_nm_film_percent": 29, "absorption_of_a_small_sphere_in_water_um2_per_um3": {"400 to 700 nm": 18, "700 to 1350 nm": 5.2}, "mean_interband_ε2_from_800_to_2500_nm": 18}, "structure": {"cell": {"a": 4.087}, "sites": [["Ca", "1a", 0, 0, 0], ["Pd", "3c", 0, 0.5, 0.5]], "relaxed_in": "r²SCAN", "starting_structure": "a calculated one from the Alexandria database"}, "ground_state": {"method": "r²SCAN", "program": "dft", "energy_above_hull_meV_per_atom": 49, "magnetic_order": "none"}, "notes_on_the_results": {"notes": ["The mean ε₁ first rises through zero at 0.88 eV, but with an ε₂ of 11 that is too damped to count as a plasmon. The lowest zero that is sharp, or has little loss, is the plasmon at 8.83 eV.", "Up to 8 eV, the mean ε₂ of the transitions between bands has local peaks of 29 at 1.4 eV and 3.3 at 7.6 eV. It is already over 1 at 0.3 eV, the lowest energy that is looked at, so no onset is given. A clear window, in which it stays under 1 just above the plasmon, is looked for only where the plasmon lies under 5 eV.", "The absorption of a small sphere of it in water has no strong, clear peak between 0.5 and 5 eV, but rises to 72 μm² per μm³ by 5 eV. The sphere's plasmon needs ε₁ near −3.5 and a small ε₂.", "The remaining notes are on the crystal's structure and ground state.", "The crystal lies 49 meV per atom above another structure of this formula, one built by analogy with a form of CaNi₃, in space group R-3m."]}, "run_times": {"this_property": ["r²SCAN single point with independent-particle optics (4 atoms, 864 k-points, 74 bands, k·p interpolation between the k-points): 93 s on 4 vCPUs (Intel Xeon)."]}}